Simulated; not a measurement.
{"formula": "C10H10N12NiO2", "space_group": "P2_1/c", "property": "electric field gradients and quadrupole couplings", "method": {"name": "r²SCAN+rVV10", "program": "our DFT code", "known_error": "In our tests on 74 crystals, none a known magnet or with a U, 83 quadrupole couplings lay typically 10% from the measured ones, but small ones can be far off, and in four salts with nearly degenerate d orbitals Fe's Mössbauer splittings were mostly 1.6 to 3 times too large."}, "notes": ["The gradients are for atoms at rest. Vzz is the tensor's principal value of largest size. A coupling is the size of eQVzz/h, for the isotope's tabulated quadrupole moment Q (Stone, IAEA, INDC(NDS)-0833, 2021). A site's number counts its element's sites in the structure's order.", "The gradient at Ni is less sure than the known error says. In our repeats of gradients over 0.3 × 10²¹ V/m² that passed our other checks, our DFT code's and VASP's sizes differed by over a quarter at 17 of 48 sites of Ni and 12 of 44 of Ir, against 4% of all others.", "The gradients are those of the magnetic state, whose order, uneven filling of the orbitals or slight distortion can give a site a gradient or an asymmetry that the structure's symmetry forbids. Where it makes a site's atoms differ, the largest is given. An NQR line leaves out the hyperfine field of that order, which would split it.", "Our tests had no ²H, and no ¹⁴N in a molecule. Where water or a CH₃, NH₃ or NH₄ group turns, a measured coupling is an average, and can be far smaller.", "The remaining notes are on the crystal's structure and ground state.", "Without a U, the gap in r²SCAN+rVV10 of a compound with moments on an open d shell can be several times too narrow.", "r²SCAN+rVV10 can choose the wrong magnetic order, or give one to a crystal that really has none."], "caution": "Some of these results are doubtful; see the notes after them.", "values": {"sites": {"Ni": {"Vzz_1e21_V_per_m2": 1.64, "asymmetry": 0.61, "isotope": "61Ni", "quadrupole_coupling_size_MHz": 6.43, "highest_NQR_line_MHz": 3.41}, "C1": {"Vzz_1e21_V_per_m2": 2.13, "asymmetry": 0.94}, "C2": {"Vzz_1e21_V_per_m2": 3.13, "asymmetry": 0.53}, "C3": {"Vzz_1e21_V_per_m2": -1.34, "asymmetry": 0.74}, "C4": {"Vzz_1e21_V_per_m2": 2.95, "asymmetry": 0.84}, "C5": {"Vzz_1e21_V_per_m2": 3.51, "asymmetry": 0.7}, "O": {"Vzz_1e21_V_per_m2": -12.3, "asymmetry": 0.73, "isotope": "17O", "quadrupole_coupling_size_MHz": 7.59, "highest_NQR_line_MHz": 2.1}, "N1": {"Vzz_1e21_V_per_m2": -7.2, "asymmetry": 0.31, "Vzz_axis": "at 56° to its shortest bond (to C)", "isotope": "14N", "quadrupole_coupling_size_MHz": 3.56, "highest_NQR_line_MHz": 2.94}, "N2": {"Vzz_1e21_V_per_m2": -6.34, "asymmetry": 0.74, "Vzz_axis": "at 40° to its shortest bond (to C)", "isotope": "14N", "quadrupole_coupling_size_MHz": 3.13, "highest_NQR_line_MHz": 2.93}, "N3": {"Vzz_1e21_V_per_m2": -7.7, "asymmetry": 0.48, "Vzz_axis": "at 41° to its shortest bond (to C)", "isotope": "14N", "quadrupole_coupling_size_MHz": 3.8, "highest_NQR_line_MHz": 3.31}, "N4": {"Vzz_1e21_V_per_m2": -10.8, "asymmetry": 0.5, "Vzz_axis": "at 59° to its shortest bond (to C)", "isotope": "14N", "quadrupole_coupling_size_MHz": 5.36, "highest_NQR_line_MHz": 4.69}, "N5": {"Vzz_1e21_V_per_m2": -8.3, "asymmetry": 0.66, "Vzz_axis": "at 51° to its shortest bond (to N)", "isotope": "14N", "quadrupole_coupling_size_MHz": 4.1, "highest_NQR_line_MHz": 3.76}, "N6": {"Vzz_1e21_V_per_m2": -9.24, "asymmetry": 0.46, "Vzz_axis": "at 54° to its shortest bond (to N)", "isotope": "14N", "quadrupole_coupling_size_MHz": 4.56, "highest_NQR_line_MHz": 3.95}, "H1": {"Vzz_1e21_V_per_m2": 2.77, "asymmetry": 0.08, "isotope": "2H", "quadrupole_coupling_size_MHz": 0.191, "highest_NQR_line_MHz": 0.147}, "H2": {"Vzz_1e21_V_per_m2": 2.8, "asymmetry": 0.14, "isotope": "2H", "quadrupole_coupling_size_MHz": 0.193, "highest_NQR_line_MHz": 0.152}, "H3": {"Vzz_1e21_V_per_m2": 2.77, "asymmetry": 0.06, "isotope": "2H", "quadrupole_coupling_size_MHz": 0.192, "highest_NQR_line_MHz": 0.147}, "H4": {"Vzz_1e21_V_per_m2": 3.49, "asymmetry": 0.11, "isotope": "2H", "quadrupole_coupling_size_MHz": 0.241, "highest_NQR_line_MHz": 0.188}, "H5": {"Vzz_1e21_V_per_m2": 2.7, "asymmetry": 0.05, "isotope": "2H", "quadrupole_coupling_size_MHz": 0.187, "highest_NQR_line_MHz": 0.142}}}, "structure": {"cell": {"a": 6.112, "b": 11.122, "c": 10.392, "beta": 108.89}, "sites": [["Ni", "2a", 0, 0, 0], ["C", "4e", 0.0423, 0.2475, 0.5691], ["C", "4e", 0.1122, 0.1277, 0.5833], ["C", "4e", 0.1233, 0.7023, 0.3733], ["C", "4e", 0.2783, 0.2168, 0.9421], ["C", "4e", 0.3464, 0.1629, 0.4566], ["O", "4e", 0.2469, 0.5248, 0.6869], ["N", "4e", 0.1272, 0.1744, -0.0013], ["N", "4e", 0.1913, 0.5881, 0.3971], ["N", "4e", 0.2237, 0.7453, 0.7916], ["N", "4e", 0.2642, 0.0854, 0.5278], ["N", "4e", 0.337, 0.5701, 0.3272], ["N", "4e", 0.356, 0.6699, 0.2641], ["H", "4e", 0.0413, 0.0657, 0.6401], ["H", "4e", 0.2447, 0.6054, 0.7279], ["H", "4e", 0.3467, 0.1537, 0.8852], ["H", "4e", 0.4038, 0.5093, 0.6856], ["H", "4e", 0.4689, 0.1293, 0.4098]], "relaxed_in": "r²SCAN+rVV10", "starting_structure": "a measured one from the Crystallography Open Database"}, "ground_state": {"method": "r²SCAN+rVV10", "program": "our DFT code", "energy_above_hull_meV_per_atom": 238, "magnetic_order": "ferromagnetic", "kind_of_order_is_decided_in_this_method": false}, "notes_on_the_results": {"notes": ["By Löwdin's projections, N4's p orbital along the axis of Vzz holds 1.63 electrons, and the two across it 1.11 each on average; N5's p orbital along the axis of Vzz holds 1.46 electrons, and the two across it 1.09 each on average; N6's p orbital along the axis of Vzz holds 1.49 electrons, and the two across it 1.06 each on average. These counts move charge from anions to cations, so they compare only between sites with like neighbours, and to about 0.03 electron. In our tests such counts followed large changes of a gradient, but not always those of about 10%.", "Where the asymmetry is near 1, Vzz's sign and axis say little.", "The remaining notes are on the crystal's structure and ground state.", "Its volume ends 6% smaller than in the measured structure from which it began. The calculation leaves out thermal and zero-point expansion.", "The magnetic order is undecided, since the lowest states are too close to rank with confidence."]}, "run_times": {"this_property": ["Our DFT code, r²SCAN+rVV10 single point with electric field gradients (70 atoms, 60 k-points, spin-polarised): 73 s on 16 vCPUs (AMD EPYC).", "Our DFT code, r²SCAN+rVV10 single point (70 atoms, 60 k-points, spin-polarised): 78 s on 16 vCPUs (AMD EPYC).", "Together these used 40 vCPU-minutes."]}}